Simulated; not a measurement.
{"formula": "Nb6RhIr", "space_group": "Pm-3", "property": "plasma frequency and Fermi velocity", "method": {"name": "r²SCAN", "program": "The DFT code and BoltzTraP2 26.3.1", "known_error": "In our tests on 28 metals, its plasma frequencies missed the measured ones by 13% in the median and were mostly too high, most of all in the magnets Fe and FeSn, at 1.7 and 2.6 times the measured."}, "notes": ["BoltzTraP2 interpolated the bands from 589 irreducible k-points. The sums over the Fermi surface are at 300 K, without spin–orbit coupling. The plasma frequency is Drude's, unscreened. All electrons are taken to have one mean free path λ, which isn't calculated. Correlations that make electrons heavier are left out."], "values": {"plasma_frequency_eV": 3.93, "rms_fermi_velocity_1e5_m_per_s": 4.35, "resistivity_times_mean_free_path_1e-16_ohm_m2": 14.9}, "structure": {"cell": {"a": 5.149}, "sites": [["Nb", "6f", 0.2504, 0, 0.5], ["Rh", "1a", 0, 0, 0], ["Ir", "1b", 0.5, 0.5, 0.5]], "relaxed_in": "r²SCAN", "starting_structure": "a calculated one from the Open Quantum Materials Database"}, "ground_state": {"method": "r²SCAN", "program": "dft", "energy_above_hull_meV_per_atom": 0, "magnetic_order": "none"}, "notes_on_the_results": {"notes": ["On their own k-mesh, these sums have 0.53 states per eV and atom at the Fermi level."]}, "run_times": {"this_property": ["r²SCAN single point with band energies, 2 runs (8 atoms, 432 k-points): 12 s (bands at 45 k-points) and 16 s (bands at 90 k-points) on 4 vCPUs (AMD EPYC).", "r²SCAN single point with band energies, 5 runs (8 atoms, 432 k-points): from 8 s (bands at 238 k-points) to 16 s (bands at 320 k-points) on 16 vCPUs (AMD EPYC), summing to 59 s.", "BoltzTraP2, band interpolation and Boltzmann transport, 4 runs (8 atoms): from 4 s (7 bands, 45 irreducible k-points) to 8 s (8 bands, 589 irreducible k-points) on 4 vCPUs (AMD EPYC), summing to 23 s.", "Together these used 19 vCPU-minutes."]}}